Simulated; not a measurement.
{"material": "amorphous SiO₂/largely crystalline HfO₂ with an oxide layer of Th, at 10.9×10¹⁴ cations/cm²", "family": "thinner and thicker dipole layers between amorphous silica and largely crystalline hafnia", "design": {"dopant": "Th", "codopant": null, "share": 50, "cations": 12}, "added_cations_1e14_per_cm2": {"Th": 10.88}, "method": "Learned potentials made this structure. NEP89 quenched the two films, and PET-MAD relaxed them, and then, with every mass set to 25 u, melted the middle of the stack at 5000 K, held it at 3200 K for 4.5 ps, cooled it to 1400 K in 9 ps and then to 100 K, and relaxed it. r²SCAN at 500 eV (PAW, Γ point, dipole correction) then relaxed it for up to 12 steps, towards 0.12 eV/Å. Atoms tagged 0 stayed where the potentials put them, and those tagged 2 moved as one body. The undoped stacks' and crystalline oxides' values were calculated beforehand in the DFT code, with the same PAW files. A threshold shift is the vacuum step of a blank, which is the same stack with a layer of HfO₂, less this stack's. The blank's layer has as many cations as this one. What HSE06 adds to the blank is taken from a blank with eight. No cell was tested for whether bonds still join the silica to the hafnia.", "check_against_measurements": "At this dose the method failed its check. With La, Al and Y, mean shifts from the blank were 0.37 V off, where predicting no shift gives 0.29, though the three came out in the measured order. From the stack with no layer, which wasn't the check's zero, they were 0.20 V off. The measured values were interpolated or scaled from other doses, and the other elements and quantities are unchecked at this one. No measured shift was compared for Th.", "limits": "There is no silicon channel, gate metal or fixed charge, and the layer was put at the interface by hand. The potentials have no explicit long-range electrostatics. PET-MAD's energies favour large dipoles more than r²SCAN's do, so it probably exaggerates differences between layers. The slab's free faces can set its gap. The melt's height is fixed by an assumed volume for each oxide, which the added thickness mostly repeats.", "note": "This is one small glass. Its step scatters from glass to glass by 0.6 to 1.2 V, depending on the layer, so only the mean of many is a prediction. A state's shares are as the DFT code divides it among the atoms, and another division would give other shares.", "zero_of_the_shifts": "The blank only adds HfO₂ to HfO₂, which should shift nothing, yet its vacuum step lies 0.41 ± 0.05 V from that of the stack with no layer, for an unknown cause. So the zero of these shifts is unsure by about that much, and those from the blank were mostly more negative than the measured ones.", "threshold_shift_of_all_cells_V": {"mean": -0.515, "standard_error": 0.069, "cells": 127, "mean_from_the_stack_with_no_layer": -0.105}, "r2SCAN": {"vacuum_step_hafnia_less_silica_eV": -1.544, "slab_gap_eV": 4.296, "highest_filled_state_shares": {"O": 0.93, "Si": 0.0, "Hf": 0.04, "Th": 0.02}, "lowest_empty_state_shares": {"O": 0.49, "Si": 0.01, "Hf": 0.11, "Th": 0.39}, "threshold_shift_V": 0.398, "largest_force_left_eV_per_angstrom": 0.107, "dopants": {"Th": {"effective_coordination_number": 5.73, "oxygen_bond_angstrom": 2.344, "share_of_its_oxygens_on_Si": 0.44, "share_of_its_oxygens_on_Hf": 0.34}}, "Si_O_Si_bridges": 40, "oxygens_on_one_Si": 17, "O_O_bonds": 0}, "structure_from_the_learned_potentials": {"cell_angstrom": [10.5, 10.5, 31.0], "elements": "O Si Si O O Si Si O O Si O O Si O O O O O Si O O O O O O O O O Si O O Si O O O Si Si O O O Si O O O Si O O Si O O Si Si Si O Si O O O O Si O O Si Si Si O Si Si O O O O O O Hf O Hf Hf O O O O Hf Hf O Hf O O O O O O Hf Hf O O Hf Hf O O Hf O O Hf Hf O O O O Hf Hf O O Hf O O Hf O O O O O Hf O O Hf O Hf O Hf O O O O Hf O O O Hf O O O O Hf O O Th O O Th O O O Th O O O Th Th O Th O Th O O O Th O O O Th Th O O Th O O Th O O", "tags": "011101000001011010001111010101010000000011110111101000111001010111011001112211222121221112221211221122122221111211211122121212111222221211221121111111111111111111111111111111111111", "positions_angstrom": [[0.079, 10.281, 7.529], [8.67, 3.206, 11.372], [7.209, 6.38, 10.024], [1.037, 3.906, 9.716], [1.404, 2.57, 7.325], [6.977, 3.534, 8.921], [5.028, 10.358, 6.893], [2.867, 2.865, 5.215], [10.083, 4.404, 7.549], [9.795, 4.608, 5.937], [2.537, 8.238, 8.298], [8.346, 3.097, 9.743], [1.362, 2.436, 5.704], [9.876, 9.006, 14.686], [5.699, 2.952, 9.738], [9.0, 10.304, 5.37], [2.45, 8.007, 14.285], [5.268, 10.115, 8.472], [1.043, 3.939, 8.125], [8.203, 4.44, 5.586], [4.946, 9.428, 11.315], [4.586, 5.811, 11.977], [3.034, 7.464, 10.756], [8.993, 9.05, 9.075], [4.459, 1.349, 6.59], [1.534, 1.603, 11.254], [0.972, 0.906, 5.313], [3.865, 1.087, 10.348], [0.024, 10.211, 5.892], [2.028, 9.03, 20.14], [4.045, 9.175, 6.36], [6.046, 2.319, 11.184], [6.815, 3.069, 7.369], [0.403, 8.743, 5.37], [2.076, 5.134, 7.73], [9.358, 0.05, 8.581], [3.682, 5.298, 7.952], [0.218, 3.483, 5.177], [10.279, 6.094, 5.488], [7.656, 1.917, 5.25], [1.962, 8.237, 9.813], [0.861, 6.567, 15.82], [7.683, 6.419, 11.57], [7.101, 3.336, 11.94], [0.621, 7.326, 6.11], [3.886, 5.41, 9.544], [9.156, 1.896, 12.17], [5.102, 0.008, 10.125], [6.739, 0.929, 14.376], [2.228, 7.192, 5.9], [0.621, 0.322, 10.985], [4.264, 2.882, 6.061], [7.805, 0.562, 6.115], [8.265, 0.832, 7.66], [3.138, 1.721, 11.738], [6.778, 5.103, 9.131], [8.585, 6.657, 9.201], [6.435, 10.212, 6.111], [4.238, 3.925, 7.318], [1.556, 6.665, 14.332], [4.31, 6.599, 7.199], [0.535, 7.388, 10.095], [3.308, 7.849, 6.909], [4.414, 6.565, 10.585], [9.801, 7.645, 8.995], [9.955, 0.748, 9.901], [7.058, 3.302, 5.798], [6.358, 7.01, 15.629], [1.592, 9.719, 10.25], [5.545, 3.432, 5.182], [0.199, 7.421, 7.695], [9.693, 4.389, 11.784], [3.184, 7.15, 18.313], [5.973, 0.079, 17.878], [4.229, 3.732, 24.297], [0.347, 3.735, 25.772], [3.157, 7.309, 20.404], [5.604, 5.12, 18.413], [5.644, 5.487, 23.814], [3.115, 5.482, 24.009], [2.789, 0.231, 25.82], [6.16, 5.93, 14.453], [6.892, 1.982, 25.398], [0.632, 5.464, 21.725], [8.366, 5.483, 24.01], [6.893, 8.981, 25.398], [4.912, 2.203, 12.336], [9.668, 9.026, 20.225], [4.508, 3.738, 22.101], [8.038, 7.231, 25.822], [5.598, 3.735, 25.77], [5.642, 1.985, 23.812], [8.487, 3.642, 20.509], [1.644, 8.98, 25.399], [6.372, 3.562, 17.594], [2.031, 5.436, 20.072], [1.643, 5.481, 25.4], [4.23, 7.233, 24.299], [9.736, 5.277, 20.238], [5.744, 6.59, 17.09], [1.643, 1.982, 25.398], [0.348, 0.235, 25.771], [9.802, 0.27, 22.201], [9.481, 3.732, 24.298], [9.48, 7.234, 24.298], [0.347, 7.237, 25.774], [0.393, 1.986, 23.814], [3.902, 10.498, 15.613], [9.401, 0.132, 17.615], [5.758, 8.957, 21.739], [5.983, 5.549, 21.711], [3.116, 8.981, 24.01], [1.346, 9.561, 16.778], [0.515, 1.907, 21.656], [8.039, 0.231, 25.82], [1.731, 3.697, 21.886], [8.781, 7.17, 20.074], [9.725, 7.183, 22.063], [2.788, 7.229, 25.822], [3.115, 1.984, 24.009], [9.752, 2.024, 19.948], [8.365, 8.983, 24.01], [3.221, 3.664, 20.48], [2.789, 3.732, 25.823], [3.789, 4.016, 18.374], [9.479, 0.233, 24.296], [4.503, 1.986, 20.188], [5.903, 1.964, 21.645], [4.487, 0.224, 22.123], [4.228, 0.233, 24.297], [5.597, 0.237, 25.77], [0.394, 5.487, 23.815], [8.366, 1.984, 24.008], [5.597, 7.236, 25.773], [0.547, 9.058, 21.697], [0.394, 8.986, 23.814], [4.501, 7.239, 22.14], [3.184, 0.478, 18.269], [6.894, 5.481, 25.399], [5.644, 8.986, 23.815], [4.592, 8.975, 20.052], [9.699, 3.615, 22.163], [8.039, 3.731, 25.822], [3.184, 0.268, 20.412], [2.427, 5.346, 13.92], [6.476, 0.801, 10.743], [8.868, 0.54, 13.844], [1.942, 1.982, 20.013], [6.921, 0.05, 21.409], [1.562, 5.498, 17.76], [7.183, 5.278, 19.797], [7.037, 3.784, 21.954], [0.139, 10.178, 12.41], [0.846, 1.276, 17.675], [5.787, 7.214, 9.995], [7.59, 9.177, 13.119], [0.908, 3.443, 17.508], [4.586, 4.354, 13.646], [8.008, 0.106, 19.35], [0.366, 6.626, 13.176], [9.776, 8.39, 16.914], [3.142, 0.608, 12.986], [4.85, 2.033, 17.214], [7.915, 8.286, 18.61], [10.349, 6.886, 18.442], [4.29, 3.208, 15.444], [5.308, 10.038, 13.541], [5.556, 8.412, 15.342], [2.865, 3.364, 12.133], [4.619, 5.554, 20.235], [4.27, 9.079, 17.325], [1.321, 4.913, 11.591], [0.294, 1.186, 15.313], [7.983, 7.268, 15.638], [1.685, 10.106, 14.501], [1.781, 0.281, 21.89], [1.733, 7.212, 21.858], [8.618, 7.288, 13.36], [7.132, 2.19, 19.993], [7.031, 7.365, 21.373]]}, "structure_after_r2SCAN": {"cell_angstrom": [10.5, 10.5, 31.0], "elements": "O Si Si O O Si Si O O Si O O Si O O O O O Si O O O O O O O O O Si O O Si O O O Si Si O O O Si O O O Si O O Si O O Si Si Si O Si O O O O Si O O Si Si Si O Si Si O O O O O O Hf O Hf Hf O O O O Hf Hf O Hf O O O O O O Hf Hf O O Hf Hf O O Hf O O Hf Hf O O O O Hf Hf O O Hf O O Hf O O O O O Hf O O Hf O Hf O Hf O O O O Hf O O O Hf O O O O Hf O O Th O O Th O O O Th O O O Th Th O Th O Th O O O Th O O O Th Th O O Th O O Th O O", "tags": "011101000001011010001111010101010000000011110111101000111001010111011001112211222121221112221211221122122221111211211122121212111222221211221121111111111111111111111111111111111111", "positions_angstrom": [[0.079, 10.281, 7.529], [8.66, 3.23, 11.437], [7.113, 6.403, 9.832], [0.99, 3.827, 9.699], [1.404, 2.57, 7.325], [6.973, 3.508, 8.926], [5.028, 10.358, 6.893], [2.867, 2.865, 5.215], [10.083, 4.404, 7.549], [9.795, 4.608, 5.937], [2.537, 8.238, 8.298], [8.342, 3.158, 9.794], [1.362, 2.436, 5.704], [9.972, 8.768, 14.413], [5.731, 2.847, 9.737], [9.0, 10.304, 5.37], [2.747, 7.69, 14.428], [5.268, 10.115, 8.472], [1.043, 3.939, 8.125], [8.203, 4.44, 5.586], [4.896, 9.288, 11.192], [4.524, 5.853, 11.97], [2.903, 7.391, 10.724], [8.971, 9.071, 9.097], [4.459, 1.349, 6.59], [1.522, 1.565, 11.248], [0.972, 0.906, 5.313], [3.864, 1.001, 10.241], [0.024, 10.211, 5.892], [2.021, 8.494, 19.632], [4.045, 9.175, 6.36], [6.103, 2.163, 11.149], [6.815, 3.069, 7.369], [0.403, 8.743, 5.37], [2.076, 5.134, 7.73], [9.358, 0.05, 8.581], [3.682, 5.298, 7.952], [0.218, 3.483, 5.177], [10.279, 6.094, 5.488], [7.656, 1.917, 5.25], [1.861, 8.195, 9.772], [0.807, 6.264, 15.518], [7.692, 6.463, 11.33], [7.053, 3.263, 11.954], [0.621, 7.326, 6.11], [3.834, 5.364, 9.553], [9.136, 1.908, 12.224], [5.091, -0.081, 10.075], [6.733, 0.753, 14.508], [2.228, 7.192, 5.9], [0.586, 0.31, 10.923], [4.264, 2.882, 6.061], [7.805, 0.562, 6.115], [8.265, 0.832, 7.66], [3.164, 1.573, 11.634], [6.665, 5.064, 9.063], [8.417, 6.712, 8.899], [6.435, 10.212, 6.111], [4.238, 3.925, 7.318], [1.748, 6.446, 14.199], [4.31, 6.599, 7.199], [0.394, 7.39, 10.069], [3.308, 7.849, 6.909], [4.34, 6.562, 10.565], [9.707, 7.636, 8.923], [9.935, 0.801, 9.872], [7.058, 3.302, 5.798], [6.498, 6.682, 15.292], [1.535, 9.698, 10.182], [5.545, 3.432, 5.182], [0.199, 7.421, 7.695], [9.653, 4.439, 11.876], [3.191, 6.592, 17.823], [5.982, -0.472, 17.463], [4.19, 3.174, 23.769], [0.308, 3.177, 25.243], [3.135, 6.763, 19.925], [5.575, 4.637, 17.913], [5.606, 4.929, 23.286], [3.076, 4.924, 23.481], [2.75, -0.327, 25.291], [6.332, 5.53, 14.194], [6.854, 1.424, 24.869], [0.604, 4.913, 21.202], [8.327, 4.925, 23.481], [6.855, 8.423, 24.869], [4.99, 1.934, 12.302], [9.694, 8.502, 19.66], [4.485, 3.206, 21.6], [7.999, 6.673, 25.293], [5.559, 3.177, 25.241], [5.603, 1.427, 23.284], [8.447, 3.096, 19.981], [1.605, 8.422, 24.87], [6.426, 3.136, 17.113], [2.014, 4.902, 19.591], [1.605, 4.923, 24.871], [4.192, 6.675, 23.77], [9.697, 4.706, 19.756], [5.82, 6.214, 16.714], [1.605, 1.424, 24.869], [0.309, -0.323, 25.242], [9.759, -0.276, 21.676], [9.442, 3.174, 23.769], [9.441, 6.676, 23.769], [0.308, 6.679, 25.245], [0.354, 1.428, 23.285], [3.98, 10.168, 15.246], [9.319, -0.27, 17.075], [5.729, 8.396, 21.225], [5.97, 5.004, 21.194], [3.077, 8.423, 23.481], [1.37, 9.2, 16.447], [0.474, 1.367, 21.144], [8.0, -0.327, 25.292], [1.699, 3.156, 21.381], [8.777, 6.61, 19.572], [9.689, 6.65, 21.534], [2.75, 6.671, 25.294], [3.076, 1.426, 23.48], [9.746, 1.496, 19.42], [8.326, 8.425, 23.481], [3.215, 3.126, 19.98], [2.751, 3.174, 25.294], [3.77, 3.49, 17.899], [9.44, -0.325, 23.768], [4.478, 1.452, 19.728], [5.887, 1.418, 21.135], [4.448, -0.346, 21.621], [4.19, -0.325, 23.768], [5.558, -0.321, 25.242], [0.356, 4.929, 23.286], [8.327, 1.426, 23.479], [5.558, 6.678, 25.244], [0.524, 8.525, 21.159], [0.355, 8.428, 23.285], [4.459, 6.697, 21.633], [3.25, -0.013, 17.828], [6.855, 4.923, 24.87], [5.605, 8.428, 23.286], [4.563, 8.413, 19.54], [9.653, 3.045, 21.645], [8.001, 3.173, 25.293], [3.185, -0.271, 19.921], [2.492, 5.043, 13.863], [6.506, 0.648, 10.695], [8.905, 0.435, 13.883], [1.925, 1.451, 19.53], [6.872, -0.5, 20.901], [1.577, 4.948, 17.307], [7.154, 4.759, 19.312], [7.014, 3.234, 21.441], [0.07, 10.096, 12.292], [0.816, 0.868, 17.367], [5.675, 7.199, 9.864], [7.691, 9.148, 12.976], [0.732, 3.006, 17.095], [4.733, 4.12, 13.442], [7.915, -0.441, 18.831], [0.731, 6.651, 12.916], [9.863, 7.963, 16.617], [3.151, 0.39, 12.79], [4.98, 1.493, 16.673], [7.92, 7.756, 18.13], [10.364, 6.342, 18.055], [4.254, 2.856, 15.119], [5.437, 9.858, 13.365], [5.666, 8.055, 14.982], [3.045, 3.228, 11.943], [4.594, 5.02, 19.747], [4.175, 8.549, 16.882], [1.417, 4.735, 11.572], [0.449, 0.898, 15.02], [8.114, 6.987, 15.247], [1.725, 9.768, 14.175], [1.744, -0.256, 21.372], [1.693, 6.674, 21.354], [8.861, 7.259, 13.01], [7.097, 1.637, 19.479], [6.997, 6.829, 20.883]]}, "run_times": ["melt and quench of 2 cells with the learned potential PET-MAD, 64 runs (180 atoms): 2,198 to 5,347 s each on 4 vCPUs (AMD EPYC, Intel Xeon).", "r²SCAN relaxation, 127 runs (180 atoms): 214 to 1,680 s each on 16 vCPUs (AMD EPYC, Intel Xeon).", "HSE06 single point, 4 runs (180 atoms): 546 to 1,137 s each on 16 vCPUs (AMD EPYC, Intel Xeon)."]}